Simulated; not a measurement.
{"formula": "SrHgBe2F8", "space_group": "C2/m", "property": "orbital make-up of the electronic states", "method": {"name": "r²SCAN, with Löwdin's projections of the states", "program": "our DFT code", "known_error": "In our tests on 61 crystals, our DFT code and VASP agreed within 0.05 eV on a centre and 1 point on a share nine times in ten, but another choice of orbitals often changes a share by 10 to 60% of itself, and typically moves a centre by 0.1 eV, or by 0.3 for an early metal's d and 0.7 for a metal's p."}, "notes": ["Our DFT code projects the states on free atoms' orbitals, made orthogonal by Löwdin's method, and our own script averages over energy, so counts and shares are approximate.", "A shell's centre is the mean energy of the middle 80% of its filled states, over all its element's atoms, and its marks are the means around their 10% and 90% points. Its count includes its share of the bonds, so a formally empty shell has one too.", "What a shell has below the lowest energy that is counted, as in the 2s bands of N, O and F, is left out, so its count can be short.", "Energies are from the valence-band top, and states are counted down to −12 eV, or −17 for Hg 5d. A shell may have gaps between its marks, so its centre is a mean and needn't be a level. Weight in a distant band can pull a mark far out, and the centre too.", "The shares of the highest filled and the lowest empty state are means over any states that are degenerate with them. Those within 0.3 eV can differ, since a flatter band nearby can outweigh that state.", "The empty d shell of Sr is projected on for the shares, and not for the counts.", "The d shell of Sr is wide enough to take in part of the neighbours' states, so its weight in the filled states can be too high.", "These states are calculated without spin–orbit coupling, which would split Hg 5d.", "The remaining notes are on the crystal's structure and ground state.", "The gap of a halide in r²SCAN is typically 25 to 35% too narrow, by our tests.", "With spin–orbit coupling a gap in r²SCAN is usually too narrow, so it needn't be nearer the real one than the gap without."], "caution": "Some of these results are doubtful; see the notes after them.", "values": {"filled_shells": {"Hg 5d": {"electrons_per_atom": 9.9, "centre_eV": -3.23, "lower_mark_eV": -4.8, "upper_mark_eV": -0.7}, "F 2p": {"electrons_per_atom": 5.7, "centre_eV": -2.18, "lower_mark_eV": -4.2, "upper_mark_eV": -0.8}}, "shares_within_0.3_eV_of_the_valence_band_top_percent": {"F 2p": 64, "Hg 5d": 33, "the rest": 3}, "shares_within_0.3_eV_of_the_conduction_band_bottom_percent": {"F 2p": 18, "Hg 5d": 1, "Sr 4d": 1, "the rest": 80}, "shares_of_the_highest_filled_state_percent": {"F 2p": 66, "Hg 5d": 32, "the rest": 2}, "shares_of_the_lowest_empty_state_percent": {"F 2p": 15, "Hg 5d": 1, "Sr 4d": 1, "the rest": 83}}, "structure": {"cell": {"a": 7.626, "b": 5.334, "c": 7.969, "beta": 92.83}, "sites": [["Sr", "2a", 0, 0, 0], ["Hg", "2c", 0, 0, 0.5], ["Be", "4i", 0.3951, 0, 0.7441], ["F", "4i", 0.2831, 0, 0.5769], ["F", "4i", 0.3062, 0, 0.9146], ["F", "8j", -0.0084, 0.2584, 0.2566]], "relaxed_in": "r²SCAN", "starting_structure": "a calculated one from the Alexandria database"}, "ground_state": {"method": "r²SCAN", "program": "our DFT code", "energy_above_hull_meV_per_atom": 48, "magnetic_order": "none"}, "notes_on_the_results": {"notes": ["The rest of the states lies in shells that aren't named, such as most elements' outer s, or in no orbital, as between the atoms. At the conduction-band bottom it is so large that the named shells are a poor description. Most metals' empty p shells aren't projected on, so their neighbours' counts and shares take in part of that weight."]}, "run_times": {"this_property": ["Our DFT code, r²SCAN single point with density of states, 2 runs (12 atoms, 144 k-points, 1,183-point k-mesh for the density of states): 30 to 32 s each on 16 vCPUs (Intel Xeon).", "Of these, the runs added for the analysis of the shells (methods run: r²SCAN) used 8.0 vCPU-minutes.", "Of these, the runs added for the analysis of the band edges (methods run: r²SCAN) used 8.5 vCPU-minutes.", "A calculation may also rest on runs that weren't added for it."]}}